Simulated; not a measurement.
{"formula": "TlUF6", "space_group": "Fm-3m", "property": "magnetic ground state among collinear orders", "method": {"name": "r²SCAN+U (U = 1 eV on uranium)", "program": "dft", "known_error": "On oxides and halides of Ce and uranium we have tested it on only two measured magnets, which are too few to give its error."}, "notes": ["The moments are spins alone, and a site's is that within a sphere whose radius is about 0.4 of its atom's shortest bond.", "The values with spin–orbit coupling rest on a further run, with no atom moved and the spins started along c. All the others leave it out. A small change in an actinide's spin doesn't show that the coupling matters little.", "The moments on uranium are the spins alone, without the orbital moment, which opposes the spin and is usually as large or larger. The real moments on uranium, and their order, may be quite different, or they may vanish.", "In our tests on UO₂, CeO₂ and CeF₃, the gap in r²SCAN+U was about 1 to 3 eV too narrow (against the measured gaps in Chen and Kaltsoyannis, J. Phys. Chem. C 126, 11426, 2022; Lukens et al., Chemical Science, 2023; and Itoh et al., Journal of Luminescence, 2009).", "With spin–orbit coupling a gap in r²SCAN+U is usually too narrow, so it needn't be nearer the real one than the gap without."], "caution": "Some of these results are doubtful; see the notes after them.", "values": {"magnetic_order": "ferromagnetic", "kind_of_order_is_decided_in_this_method": false, "net_moment_μB_per_formula_unit": 1.0, "magnetisation_T": 0.051, "site_moments_μB": {"U": 0.88}, "with_spin_orbit": {"sizes_of_spin_moments_μB": {"U": 0.82}, "net_spin_moment_μB_per_formula_unit": 0.94}, "without_it_on_the_same_k_points": {"sizes_of_spin_moments_μB": {"U": 0.88}, "net_spin_moment_μB_per_formula_unit": 1.0}, "list_of_orders": [{"order": "spins opposed in half of the U–U pairs at 6.88 Å", "energy_meV_per_magnetic_atom": -0.3}, {"order": "parallel spins", "energy_meV_per_magnetic_atom": 0}, {"order": "spins opposed in 2/3 of the U–U pairs at 6.88 Å", "energy_meV_per_magnetic_atom": 0.0}, {"order": "no moments", "energy_meV_per_magnetic_atom": 901}]}, "structure": {"cell": {"a": 9.727}, "sites": [["Tl", "4a", 0, 0, 0], ["U", "4b", 0.5, 0.5, 0.5], ["F", "24e", 0.286, 0, 0]], "relaxed_in": "r²SCAN+U (U = 1 eV on uranium)", "starting_structure": "a calculated one from the Alexandria database"}, "ground_state": {"method": "r²SCAN+U", "program": "dft", "energy_above_hull_meV_per_atom": 13}, "notes_on_the_results": {"notes": ["By their coarse meshes of k-points, the list's energies can be several meV off.", "The lowest orders that were compared lie within 1 meV per magnetic atom of each other, so in this method the crystal would order only below about 10 K, if at all, unless other pairs of spins couple more strongly.", "The crystal lies 13 meV per atom above another structure of this formula, one from our own calculations in space group R-3m.", "The magnetic order is undecided, since the lowest states are too close to rank with confidence. One of them has opposed spins and no net moment, and the values are for another.", "No state is clearly lower than this one, of those found from four collinear starts. The list's distances and energies, per U, are from rougher runs with fewer k-points, on the structure relaxed from parallel spins. With the full k-points, and relaxed only where that promised a gain, the best other state lies 0.2 meV per U lower. That is so slight that parallel spins are shown by convention. In the list, the state at +901 is a metal.", "The electrons with a U may settle in several states, and this is the lowest that a search found in this cell."]}}